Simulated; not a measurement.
{"formula": "SrAu4In", "space_group": "F-43m", "property": "Mössbauer parameters", "of": {"nucleus": "197Au"}, "method": {"name": "r²SCAN", "program": "dft", "known_error": "Those of linear gold(I) were 11 to 38% too small, and those of square-planar gold(III) up to 1.9 mm/s off, most of all where the measured one is near zero."}, "notes": ["Spin–orbit coupling is left out, which can move the gradients at and beside Au and In. In our tests it moved some heavy elements' by next to nothing, and Bi's in Bi₂Se₃ by over half."], "values": {"sites": {"Au": {"isomer_shift_mm_per_s": null, "quadrupole_splitting_mm_per_s": -2.44, "Vzz_1e21_V_per_m2": -23.0, "asymmetry": 0, "Vzz_axis": "along ⟨111⟩"}}}, "structure": {"cell": {"a": 7.999}, "sites": [["Sr", "4a", 0, 0, 0], ["Au", "16e", 0.6246, 0.6246, 0.6246], ["In", "4c", 0.25, 0.25, 0.25]], "relaxed_in": "r²SCAN", "starting_structure": "a calculated one from the Alexandria database"}, "ground_state": {"method": "r²SCAN", "program": "dft", "energy_above_hull_meV_per_atom": 91, "magnetic_order": "none"}, "notes_on_the_results": {"notes": ["The parameters are for atoms at rest. Velocities are for the γ ray of 77.3 keV. The splitting has the sign of eQVzz, for the ground level's tabulated quadrupole moment Q of +547 mb (Stone, IAEA, INDC(NDS)-0833, 2021).", "At Au the isomer shift comes out as +1.45 mm/s.", "By Löwdin's projections in the DFT code, Au's d orbitals hold 9.71 electrons, and dxy + dx²−y² − (dxz + dyz)/2 − dz² is +0.01, with z along the axis of Vzz. These counts move charge from anions to cations, so they compare only between sites with like neighbours, and to about 0.03 electron. A positive imbalance makes Vzz more positive, but uneven p orbitals, which aren't counted, often outweigh it.", "The isomer shift is against a source in Pt, from the density at the nucleus by a straight line that is fitted to the measured shifts of 12 sites. It misses those by nearly a fifth of their range, so the shift isn't given as a value."]}, "run_times": {"this_property": ["r²SCAN single point with electric field gradients (6 atoms, 15×15×15 k-mesh): 62 s on 4 vCPUs (Intel Xeon).", "r²SCAN single point with electric field gradients on a coarser k-mesh as a check (6 atoms, 11×11×11 k-mesh): 26 s on 4 vCPUs (Intel Xeon).", "r²SCAN single point (6 atoms, 9×9×9 k-mesh): 15 s on 4 vCPUs (AMD EPYC).", "Together these used 6.9 vCPU-minutes."]}}